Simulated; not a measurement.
{"formula": "HfSi2", "space_group": "Cmcm", "property": "vacancy", "of": {"defect": "Si vacancy", "site": ["Si", "4c", 0, 0.4469, 0.25], "charge": 0}, "method": {"name": "r²SCAN supercell, relaxed in a fixed cell", "program": "dft", "known_error": "In 25 pure metals the vacancy's energy was 0.3 eV from the measured one on average and up to 1.1 eV off; no alloy or metallic compound was checked, and of magnetic compounds only two oxides, whose O vacancies were 0.3 and 0.9 eV too high."}, "notes": ["It is in a supercell of 54 atoms that repeats every 9.8 Å.", "Its cell was run without spin, so no moment was looked for.", "An element's sites are numbered in the order in which the structure lists them.", "The values leave out spin–orbit coupling."], "caution": "Some of these results are doubtful; see the notes after them.", "values": {"formation_energy_with_its_atom_put_in_its_element_eV": 0.49, "the_same_with_no_atom_moved_eV": 1.04, "element_as": "Si (space group Fd-3m)", "change_of_net_moment_muB": null}, "structure": {"cell": {"a": 3.652, "b": 14.605, "c": 3.643}, "sites": [["Hf", "4c", 0, 0.1058, 0.25], ["Si", "4c", 0, 0.4469, 0.25], ["Si", "4c", 0, 0.7498, 0.25]], "relaxed_in": "r²SCAN", "starting_structure": "a measured one from the Crystallography Open Database"}, "ground_state": {"method": "r²SCAN", "program": "dft", "energy_above_hull_meV_per_atom": 10, "magnetic_order": "none"}, "notes_on_the_results": {"notes": ["Of the sites that DFT relaxed, the cheapest is Si1.", "Relaxing moves the nearest atoms: 2 Si by 0.33 Å inwards on average; 4 Hf by 0.03 Å outwards on average.", "A learned potential (PET-OMat) gave DFT its first guesses, and found no other low minimum by pushing the atoms around this vacancy. From the undistorted crystal, DFT reached the same energy. Also relaxed: Si2, 0.66 eV higher (its largest move is Si's 0.13 Å).", "The crystal lies above a mixture that has elemental Si, so Si's chemical potential in it may be above the element's, which would raise the energy by as much."]}, "run_times": {"this_property": ["The learned potential PET-OMat, relaxations of a supercell with a vacancy (53 atoms, 2 defect positions): 29 s on 16 vCPUs (AMD EPYC).", "r²SCAN relaxation in a fixed cell, 4 runs (3×3×3 k-mesh): from 4.2 min (53 atoms, 5 steps) to 11 min (53 atoms, 6 steps) on 16 vCPUs (AMD EPYC), summing to 30 min.", "r²SCAN single point, 4 runs: from 42 s (6 atoms, 1,620 k-points) to 17 min (53 atoms, 180 k-points) on 16 vCPUs (AMD EPYC), summing to 20 min.", "r²SCAN single point (6 atoms, 243 k-points): 26 s on 4 vCPUs (AMD EPYC).", "Together these used 13 vCPU-hours.", "Its runs, timed or not, include those on the perfect crystal, but not any shared ones behind its element's energy."]}}